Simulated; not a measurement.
{"formula": "TaMoMn4", "space_group": "F-43m", "property": "magnetic ground state among collinear orders", "method": {"name": "r²SCAN", "program": "dft", "known_error": "On metals of V to Ni other than oxides and halides in our tests, it told rightly whether a magnet has a net moment or is an antiferromagnet in 82 of 96, made strong magnets' net moments 14% too large on average, and gave moments to 13 of 22 that have no magnetic order. Its competing phases and elements may have used any of our builds. Put on one zero, their energies agreed within 0.13 meV per atom in nine of ten, but about one magnetic run in fifty ended in another state."}, "notes": ["The moments are spins alone, and a site's is that within a sphere whose radius is about 0.4 of its atom's shortest bond.", "The values with spin–orbit coupling rest on a further run, with no atom moved and the spins started along c. All the others leave it out.", "Plain r²SCAN's moments in the antiferromagnetic metals that we tested were about right where the measured ones are large, but 1 to 2 μB too high where those are about 2 μB or less. Plain r²SCAN also gives moments, small or large, to many metals that have no magnetic order."], "caution": "Some of these results are doubtful; see the notes after them.", "values": {"magnetic_order": "antiferromagnetic", "kind_of_order_is_decided_in_this_method": true, "net_moment_μB_per_formula_unit": 0.0, "site_moments_μB": {"Mn": [2.9, -2.9]}, "with_spin_orbit": {"sizes_of_spin_moments_μB": {"Mn": 2.9}}, "without_it_on_the_same_k_points": {"sizes_of_spin_moments_μB": {"Mn": 2.9}}, "list_of_orders": [{"order": "the ground state's order (spins opposed in 2/3 of the Mn–Mn pairs at 2.46 Å and 1/3 at 4.26 Å)", "energy_meV_per_magnetic_atom": -136}, {"order": "spins opposed in 2/3 of the Mn–Mn pairs at 2.46 Å and 2/3 at 4.26 Å", "energy_meV_per_magnetic_atom": -127}, {"order": "spins opposed in 1/3 of the Mn–Mn pairs at 2.46 Å and 2/3 at 4.26 Å", "energy_meV_per_magnetic_atom": -89}, {"order": "spins opposed in 1/4 of the Mn–Mn pairs at 2.46 Å and half at 4.26 Å", "energy_meV_per_magnetic_atom": -83}, {"order": "parallel spins on Mn with Mo opposed (2.2 μB on Mn)", "energy_meV_per_magnetic_atom": 0}]}, "structure": {"cell": {"a": 6.964}, "sites": [["Ta", "4a", 0, 0, 0], ["Mo", "4c", 0.25, 0.25, 0.25], ["Mn", "16e", 0.6251, 0.6251, 0.6251]], "relaxed_in": "r²SCAN", "starting_structure": "a calculated one from the Alexandria database"}, "ground_state": {"method": "r²SCAN", "program": "dft", "energy_above_hull_meV_per_atom": 110}, "notes_on_the_results": {"notes": ["By their coarse meshes of k-points, the list's energies can be several meV off.", "Spins are opposed in 2/3 of the Mn–Mn pairs at 2.46 Å.", "This is the lowest state found from 22 collinear starts. The list's distances and energies, per Mn, are from rougher runs with fewer k-points, on one structure close to the final one. With the two compared states relaxed and with the full k-points, this state lies 110 meV per Mn below parallel spins. The list leaves out further states, from −73 up.", "In its magnetic order, a distortion strains the crystal by up to 0.3% and shifts atoms by up to 0.06 Å, which is averaged out in the structure that is given."]}}